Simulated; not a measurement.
{"formula": "Sc5AsS4", "space_group": "Immm", "property": "surface energy and work function", "of": {"face": "(0 0 1)", "terminations": ["half a plane of ScS, with ScS at 1.84 Å, ScS at 3.67 Å and ScS at 5.51 Å beneath it as cut", "half a plane of ScS, with ScAs at 1.89 Å beneath it as cut"]}, "method": {"name": "r²SCAN on a slab", "program": "dft", "known_error": "In our r²SCAN tests, work functions were 0.2 eV too low on average and up to 0.7 (37 faces of 16 crystals), and five elements' mean surface energies within 21% of measurement; compounds' are untested."}, "notes": ["The surface stress is rough: in our test on one face of a metal, it went from 0.8 to 1.9 N/m with the mesh and the thickness.", "The cut leaves half of one plane on each side, and a face that ends in a whole plane can have very different values.", "The cut breaks 15.3 Sc–S (2.62 to 2.65 Å), 5.1 Sc–As (2.67 Å) and 2.5 Sc–Sc (3.67 Å) bonds per nm², for the two new faces together.", "The slab's two sides differ, so its energy and stress are their means, and any pair of numbers is in the order of the terminations.", "The slab is bare and stoichiometric. A learned potential (PET-OMat) chose its cut and starting positions, from which r²SCAN relaxed it, with its middle held. A reconstruction may have been missed, and no other thickness was tried."], "structure": {"cell": {"a": 3.726, "b": 5.267, "c": 18.601}, "sites": [["Sc", "2a", 0, 0, 0], ["Sc", "4i", 0, 0, 0.2004], ["Sc", "4i", 0, 0, 0.3975], ["As", "2d", 0.5, 0, 0.5], ["S", "4j", 0.5, 0, 0.1011], ["S", "4j", 0.5, 0, 0.2984]], "relaxed_in": "r²SCAN", "starting_structure": "a calculated one from the Alexandria database", "slab": {"atoms": 40, "thickness_A": 18.6, "surface_cell": {"a": 5.27, "b": 7.45, "gamma": 90.0}}}, "values": {"mean_surface_energy_J_per_m2": 1.02, "work_function_eV": [2.62, 2.78], "mean_tensile_surface_stress_averaged_over_directions_N_per_m": 1.1, "outer_atoms_move_out_from_slab_middle_A": [{"S": 0.04, "Sc": -0.35}, {"S": -0.03, "Sc": -0.31}]}, "ground_state": {"method": "r²SCAN", "program": "dft", "energy_above_hull_meV_per_atom": 13, "magnetic_order": "none"}, "notes_on_the_results": {"notes": ["Another cut of this face gives 1.01 J/m², as the mean of its two sides.", "Another cut of this face gives 1.01 J/m²."]}, "run_times": {"this_property": ["The learned potential PET-OMat, first guess at the structure, which DFT may not use (10 atoms): 13 s on 4 vCPUs (AMD EPYC).", "The learned potential PET-OMat, screening and relaxations of candidate slabs, 3 runs (at most 112 atoms): from 24 s (1 face) to 99 s (14 faces) on 16 vCPUs (Intel Xeon), summing to 2.6 min.", "r²SCAN relaxation in a fixed cell, 6 runs (cell with vacuum): from 30 s (40 atoms, 35 k-points, 6 steps) to 95 s (60 atoms, 20 k-points, 6 steps) on 16 vCPUs (AMD EPYC), summing to 5.3 min.", "r²SCAN single point, 10 runs: from 19 s (10 atoms, 1,375 k-points) to 1.8 min (60 atoms, 48 k-points, cell with vacuum) on 16 vCPUs (AMD EPYC), summing to 9.8 min.", "Together these used 4.7 vCPU-hours.", "These runs were for 6 cuts of its faces together."]}}